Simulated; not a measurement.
{"formula": "Cu2GeS3", "space_group": "Cc", "property": "point defect", "of": {"defect": "Ge on Cu's site", "site": ["Cu", "4a", 0.0043, 0.2521, 0.4993]}, "method": {"name": "r²SCAN supercell at one k-point, searched from several starting structures in PBEsol, corrected for its size, and set against HSE06's band edges", "program": "VASP 6.6.1, with our DFT code for the band edges and the permittivity, and pydefect 0.10.1 for the correction", "known_error": "This sort of defect wasn't checked systematically, but donors' levels deeper than 0.1 eV were 0.4 eV from measured ones on average, and anion vacancies' 0.6 eV; formation energies were 0.5 eV off for Schottky and Frenkel pairs, nearly all in halides, and a like calculation of neutral oxygen vacancies was 0.8 eV off."}, "notes": ["The remaining notes are on the crystal's structure and ground state.", "r²SCAN puts Cu's and Ag's filled d levels too high, so such a compound's gap is typically 0.6 to 1.1 eV too narrow, and can close."], "caution": "Some of these results are doubtful; see the notes after them.", "structure": {"cell": {"a": 6.423, "b": 11.211, "c": 6.443, "beta": 109.05}, "sites": [["Cu", "4a", 0, 0.0848, 0], ["Cu", "4a", 0.0043, 0.2521, 0.4993], ["Ge", "4a", 0.02, 0.4126, 0.0186], ["S", "4a", 0.3796, 0.0824, 0.1328], ["S", "4a", 0.3807, 0.2471, 0.6259], ["S", "4a", 0.384, 0.4155, 0.1243]], "relaxed_in": "r²SCAN", "starting_structure": "a calculated one from the Materials Project"}, "values": {"host_band_gap_eV": 1.19, "stable_charges": [2, 1, 0], "further_charges_may_be_stable": true, "transition_levels": [{"charges": "+2/+1", "above_valence_band_eV": 0.11, "below_conduction_band_eV": 1.09}, {"charges": "+1/0", "above_valence_band_eV": 1.18, "below_conduction_band_eV": 0.02, "kind": "shallow donor"}], "formation_energy_with_fermi_level_at_valence_band_top_eV": {"+2": 1.05, "+1": 1.16, "0": 2.34}, "formation_energy_with_fermi_level_in_mid_gap_eV": 1.76, "growth_for_these_energies": {"favours_the_defect": "most", "chemical_potentials_from_elements_at_0_K_eV": {"Ge": 0.0, "Cu": -0.35}, "in_equilibrium_with": ["the phases into which the crystal would decompose, in its place", "elemental Ge", "solid GeS₂ from the Materials Project"]}, "unpaired_electrons": {"+2": 1, "+1": 0}}, "ground_state": {"method": "r²SCAN", "program": "our DFT code", "energy_above_hull_meV_per_atom": 9, "magnetic_order": "none"}, "notes_on_the_results": {"notes": ["Charges from +3 to +1 were calculated, in a supercell of 48 atoms whose images lie 9.8 Å apart. There, at one mean-value k-point, away from Γ, VASP relaxed eleven defect structures with PBEsol, and then, with r²SCAN, the best at each charge that the defect held. A relaxation stops, often at its first step in the second functional, once it is predicted to gain under 4 meV more in the first or 8 meV in the second, and that gain is counted. One that runs out of steps may have up to 50 meV left. The size correction (after Kumagai and Oba) uses a static permittivity of 10.9 to 13.5 by axis, from our DFT code's perturbation theory with r²SCAN. That functional gives this crystal a direct gap of only 0.43 eV, so the permittivity is a rough one, from a coarse k-mesh that avoids the points of high symmetry. Of two sites it is on the one that is lowest at a charge of +3, by 0.04 eV in PBEsol. Its other charges were started only there, and on another site its levels may differ.", "Aligned by the mean electrostatic potential, HSE06's valence-band top lies 0.62 eV below r²SCAN's, and its conduction-band bottom 0.12 eV above r²SCAN's, whose gap is 0.45 eV with the supercell's settings. Unless it is said below, a deep level stays put while those edges move, so its depth changes by that edge's shift.", "The level (+1/0) is shallow: no supercell had that charge, and a hydrogen-like model with a calculated band mass of 0.17 free-electron masses binds it by roughly 0.016 eV. It isn't clear whether one of its orbitals shifts with a band edge from r²SCAN to HSE06, which leaves its level (+3/+2) unsettled.", "At a charge of +3, it has 4 S at 2.28 to 2.36 Å, where Cu had 4 S at 2.28 Å. At a charge of +2, with one unpaired electron and 67% of the atoms' spin on one Ge and four S, it has 4 S at 2.40 to 2.58 Å, where Cu had 4 S at 2.28 Å. At a charge of +1, it has 3 S at 2.41 to 2.50 Å and 2 Cu at 2.67 to 2.72 Å, where Cu had 4 S at 2.28 Å (of which 1 S is now 3.66 Å away), and lies 1.5 Å off the site.", "These energies put the crystal 9 meV per atom above its competing phases of other formulas, which is within the functional's error, so it is taken as level with them, which narrows the chemical potentials' range or fixes them.", "No run was made at a charge of 0, so a deeper state there isn't ruled out. No run was made at a negative charge, since the search stops where PBEsol shows no level of the defect's own for more electrons, so such a state isn't ruled out. That near the valence-band top, and at so high a charge, (+2/+1) may not lie in the gap at all, given the error of the correction for the cell's size.", "The energy at a charge of +3 turns on whether one of its orbitals shifts with a band edge from r²SCAN to HSE06, so neither that nor its levels are settled. Whether a charge more positive than +2 is stable isn't known, since that turns on an energy that this method can't give.", "These numbers aren't settled, and are only for information. With the Fermi level at the valence-band top, the formation energy came out at 1.00 eV at a charge of +3. Counted from the valence-band top, the runs put the level (+3/+2) at 0.05 eV.", "The level (+2/+1) lies inside r²SCAN's own valence band, and would leave the gap if it moved with that edge to HSE06's. Only the nearest neighbours are listed, so longer bonds may be left out."]}, "run_times": {"this_property": ["Our DFT code, r²SCAN single point (12 atoms, 36 k-points): 11 s on 4 vCPUs (AMD EPYC).", "Our DFT code, HSE06 single point with band energies (12 atoms, 80 k-points, bands at 3 k-points): 2.4 min on 16 vCPUs (AMD EPYC).", "Our DFT code, r²SCAN single point with band energies (12 atoms, 100 k-points, bands at 4 k-points): 19 s on 4 vCPUs (AMD EPYC).", "Our DFT code, r²SCAN DFPT permittivity and Born charges with their ground state (12 atoms, 36 k-points): 2.9 min on 16 vCPUs (AMD EPYC).", "Our DFT code, r²SCAN DFPT Γ-point phonons with their ground state (12 atoms, 36 k-points): 16 min on 16 vCPUs (AMD EPYC).", "pydefect, finite-size charge corrections, 14 runs: 2 to 4 s each on 4 vCPUs (AMD EPYC), summing to 37 s.", "Its runs, timed or not, include those on the perfect crystal, and any on an element, but not those behind its hull of competing phases."]}}